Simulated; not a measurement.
{"step": "cyclo[C(CH2CH3)CH2CH2CH2CH2CH]* → cyclo[C(CH2CH3)CH2CH2CH2CHCH]* + H*", "face": "Ru(0001)", "about": "Part of a network of reactions for the thermal atomic layer deposition of Ru on itself. The slab was cut from the crystal at rev-vdW-DF2's lattice (a = 2.711, c = 4.276 Å), and is 6.4 Å thick, with its lowest 50% of atoms held. In rev-vdW-DF2's tests of this slab with Cl, CO and an adatom, a finer k-mesh than the energies' moved an energy of adsorption by up to 0.01 eV (0.5%), a wider cell (where the site was the same) by 0.01 eV (0.6%), and more held layers by 0.07 eV (3.3%), where the percentages are of those energies' mean size.", "method": "Plane-wave PAW DFT in our DFT code. rev-vdW-DF2 made the structures and vibrations, from starts that learned potentials proposed, and r²SCAN+rVV10, optB88-vdW and RPBE are single points on those structures. optB88-vdW is close kin to rev-vdW-DF2, so their agreement shows little, and RPBE has no dispersion, so it binds large fragments too weakly. A star marks what is adsorbed. Each fragment is alone in its cell on a clean face, where a film that grows is crowded and rough. Energies are electronic, with no zero-point energy unless they say so. The slab is Ru64, with its lowest 32 atoms held, in a cell of 1.02 nm² by 25 Å, with a dipole correction. Its k-mesh is 2×2 shifted for structures and 3×3 shifted for energies, which are extrapolated from a Gaussian smearing of 0.2 eV. Each energy had a search for lower electronic states. rev-vdW-DF2's also tested for a magnet, and the other methods have spin only where it found one. Wavenumbers are with the slab held still, so by the reduced mass the stretch of a bond to one of its atoms is too low, by up to about half where that atom is much the lighter. Reactants and products are each at their lowest found, and apart, from runs that aren't among those timed here. Free molecules and solids were relaxed in rev-vdW-DF2 too, in cells and meshes of their own, and each method has one cutoff for them and the slab. Atoms count as bonded within 1.22 times the sum of their covalent radii plus 0.1 Å, and hollows of different stacking aren't told apart.", "search": "The learned potential PET-MAD began 18 scans and 40 guesses with the bonds half made, and refined the lowest, which it also tried at 24 other places. Another learned potential climbed from 32 copies of the lowest tops. DFT tried 4 of the lowest paths, and a lower one may exist. Moves between sites and conformers are taken to be faster than the step. One calculator jumped between all these structures, which is the likely cause of any warning on its trajectory's energy.", "known_errors": ["Against 15 barriers of small molecules on Ru, Rh, Ir and NiAl, derived from measurements (three are those of functionals that match molecular beams, one of them RPBE), the mean absolute error was 0.41 eV (46% of the mean size) in rev-vdW-DF2, 0.50 (55%) in r²SCAN+rVV10, 0.35 (39%) in optB88-vdW and 0.16 (18%) in RPBE. On average rev-vdW-DF2 put the 7 from the gas 0.56 eV (77%) too low, the 5 splittings on the surface 0.29 eV (31%) too low and the 3 recombinations 0.28 eV (22%) too high. In rev-vdW-DF2, 29 differences between them of over 0.2 eV (0.87 on average) were 58% off, and 86% had the right sign. So rev-vdW-DF2 missed our pass mark (0.2 eV and 25%, with differences under 50% off and 85% right in sign). RPBE met it. Trends between faces are barely tested. No measured case had a halogen, a precursor or a large ligand, or was on Mo or a silicide.", "A random 162 steps were searched again on PET-MAD alone, about three times as hard and from another seed. In rev-vdW-DF2 its top was over 0.1 eV lower (about 14% of a typical barrier) in 24, and that much higher in 11. Only 10 of the lower ones were converged saddles that lead to the products, and those were at most 0.5 eV lower.", "As a test of the program alone, VASP made r²SCAN+rVV10 single points on the same structures for 1099 steps of smaller fragments without spin. Its barriers differed from our DFT code's by a mean 0.004 eV (0.6% of their mean size), and by at most 0.03."], "outcome": "The top is a saddle that was converged on DFT's forces, with a negative curvature along its mode. DFT relaxations from its two sides gave the structures before and after it. Those could stop at 0.05 eV/Å, so either may be a shelf and no true minimum.", "top_above_the_reactants_eV": {"rev-vdW-DF2": 0.12, "r²SCAN+rVV10": 0.12, "optB88-vdW": 0.18, "RPBE": 0.22, "range": "0.10 eV, 62% of their mean size (0.06 eV without RPBE)"}, "top_above_the_free_molecule_eV": {"rev-vdW-DF2": -1.43, "r²SCAN+rVV10": -1.81, "optB88-vdW": -1.26, "RPBE": 0.66, "range": "2.47 eV, 191% of their mean size (0.55 eV without RPBE)", "signs": "differ, but only by RPBE's"}, "reaction_energy_eV": {"rev-vdW-DF2": -0.64, "r²SCAN+rVV10": -0.72, "optB88-vdW": -0.59, "RPBE": -0.37, "range": "0.35 eV, 60% of their mean size (0.13 eV without RPBE)", "signs": "agree"}, "rates": {"about": "By transition-state theory, at kT/h over the highest in free energy of the top and the two sides, with no tunnelling, diffusion or count of equivalent paths. Where two fragments meet, a constant is per site, and is to be multiplied by both coverages. The adsorbate's atoms vibrate harmonically on a rigid slab, with imaginary modes and those under 50 cm⁻¹ raised to that, which understates the entropy of what is loosely bound.", "°C": [200, 300, 400], "forward": {"rev-vdW-DF2_zero_point_change_to_the_top_eV": -0.13, "rev-vdW-DF2_prefactor_over_the_top_at_300_°C_per_s": "5.5e+12", "log10_rate_constant_per_s": {"rev-vdW-DF2": [12.8, 12.8, 12.9], "r²SCAN+rVV10": [12.7, 12.8, 12.8], "optB88-vdW": [12.1, 12.3, 12.4], "RPBE": [11.7, 11.9, 12.1], "range": [1.1, 0.9, 0.8], "range_without_RPBE": [0.7, 0.5, 0.5]}}, "backward": {"rev-vdW-DF2_zero_point_change_to_the_top_eV": 0.02, "rev-vdW-DF2_prefactor_over_the_top_at_300_°C_per_s": "3.3e+13", "log10_rate_constant_per_s": {"rev-vdW-DF2": [5.2, 6.7, 7.8], "r²SCAN+rVV10": [4.3, 6.0, 7.1], "optB88-vdW": [5.1, 6.7, 7.7], "RPBE": [7.0, 8.2, 9.1], "range": [2.7, 2.2, 2.0], "range_without_RPBE": [0.9, 0.7, 0.7]}}, "from_the_gas": {"about": "Of an ideal gas that is trapped at every collision, and then either leaves or takes this step, on 15 sites a nm².", "collisions_per_site_and_s_at_10_Pa": [7700.0, 7000.0, 6400.0], "log10_chance_per_collision": {"rev-vdW-DF2": [0.0, 0.0, 0.0], "r²SCAN+rVV10": [0.0, 0.0, 0.0], "optB88-vdW": [0.0, 0.0, 0.0], "RPBE": [-10.7, -9.7, -9.0], "range": [10.7, 9.7, 9.0], "range_without_RPBE": [0.0, 0.0, 0.0]}}}, "in_rev-vdW-DF2": {"apart": {"cyclo[C(CH2CH3)CH2CH2CH2CH2CH]*": "H to 1 Ru (×2); C to 1 Ru; C to 2 Ru", "cyclo[C(CH2CH3)CH2CH2CH2CHCH]*": "C to 1 Ru (×2); C to 3 Ru; H to 1 Ru", "H*": "H to 3 Ru"}, "along_the_path": {"before": {"eV_against_the_top_on_the_structures_mesh": -0.13, "parting_C11–H13_Å": 1.17, "bonded": "H to 1 Ru (×2); C to 1 Ru (×2); C to 2 Ru"}, "top": {"eV_against_the_top_on_the_structures_mesh": 0.0, "parting_C11–H13_Å": 1.46, "bonded": "C to 1 Ru (×2); C to 3 Ru; H to 1 Ru"}, "after": {"eV_against_the_top_on_the_structures_mesh": -0.56, "parting_C11–H13_Å": 2.4, "bonded": "H to 1 Ru (×2); C to 1 Ru (×2); C to 2 Ru; H to 3 Ru"}}, "at_the_top": {"bonds_to_the_slab_Å": {"C8–Ru(s)": [2.18], "C9–Ru(s)": [2.44, 2.45, 2.48], "C11–Ru(s)": [2.28], "H13–Ru(s)": [1.69]}, "own_bonds_Å": {"C1–C5": 1.54, "C5–C8": 1.52, "C8–C9": 1.46, "C9–C11": 1.48, "C11–C14": 1.53, "C14–C17": 1.52, "C8–C20": 1.53, "C17–C20": 1.52}, "bader_charge_e": -0.24, "bader_charges_e": {"C1": 0.02, "C5": 0.05, "C8": -0.1, "C9": -0.18, "C11": -0.09, "C14": 0.05, "C17": 0.04, "C20": 0.04}, "work_function_eV": {"clean": 5.3, "with_it": 3.94}, "d_band_centre_of_the_bonded_atoms_when_clean_eV": -1.46, "largest_move_of_a_slab_atom_Å": 0.08, "wavenumbers_cm-1": "806i 60 70 81 123 142 175 188 200 260 316 321 348 391 454 464 533 583 654 703 753 816 842 883 897 934 975 1004 1019 1036 1056 1075 1089 1102 1118 1148 1177 1228 1248 1262 1286 1295 1312 1316 1331 1341 1352 1378 1408 1424 1438 1443 1802 2540 2549 2631 2874 2896 2903 2929 2943 2958 2968 2987 3006 3012", "structure_Å": "C1 0.00 0.00 4.05; H2 0.94 -0.57 4.04; H3 -0.63 -0.40 4.86; H4 0.25 1.04 4.30; C5 -0.72 -0.07 2.70; H6 0.02 0.42 1.99; H7 -1.62 0.57 2.70; C8 -1.08 -1.47 2.23; C9 0.05 -2.35 1.93; H10 1.06 -1.83 1.99; C11 0.12 -3.76 2.35; H12 1.14 -4.04 2.67; H13 -0.07 -4.91 1.47; C14 -0.95 -4.20 3.35; H15 -1.02 -5.30 3.38; H16 -0.61 -3.87 4.36; C17 -2.30 -3.58 3.05; H18 -3.06 -3.93 3.77; H19 -2.68 -3.98 2.07; C20 -2.23 -2.06 3.05; H21 -3.19 -1.63 2.71; H22 -2.12 -1.73 4.10; Ru(s) -1.33 -1.58 0.07; Ru(s) 1.44 -1.60 0.01; Ru(s) 0.05 -3.96 0.08"}}, "notes": ["In RPBE the reactant lies above the free molecule at this structure, so that method's rates here mean little.", "No barrier was sought between the gas and its adsorbed state."], "run_times": ["a search for a fragment's poses with the learned potential PET-MAD (86 atoms): 219 s on 16 vCPUs (AMD EPYC).", "a search for a step's saddles with the learned potential PET-MAD (86 atoms): 343 s on 16 vCPUs (AMD EPYC).", "rev-vdW-DF2 search for a saddle and its ends in our DFT code, with the learned potential PET-MAD choosing the steps, 2 runs (86 atoms): 256 to 504 s each on 16 vCPUs (AMD EPYC).", "rev-vdW-DF2 relaxation of a slab in our DFT code (64 atoms): 29 s on 16 vCPUs (AMD EPYC).", "rev-vdW-DF2 single point on a slab in our DFT code, with a search for lower electronic states, 3 runs (64 to 86 atoms): 18 to 319 s each on 16 vCPUs (AMD EPYC).", "r²SCAN+rVV10 single point on a slab in our DFT code, with a search for lower electronic states, 2 runs (64 to 86 atoms): 115 to 193 s each on 16 vCPUs (AMD EPYC).", "optB88-vdW single point on a slab in our DFT code, with a search for lower electronic states, 2 runs (64 to 86 atoms): 35 to 70 s each on 16 vCPUs (AMD EPYC).", "RPBE single point on a slab in our DFT code, with a search for lower electronic states, 2 runs (64 to 86 atoms): 31 to 39 s each on 16 vCPUs (AMD EPYC).", "searches for saddles and their ends with a learned potential, and not DFT (86 atoms): 15 s on one shared H100.", "rev-vdW-DF2 force constants of an adsorbate by finite differences in our DFT code, 4 runs (86 atoms): 418 to 667 s each on 16 vCPUs (AMD EPYC, Intel Xeon)."]}